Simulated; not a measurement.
{"formula": "CsK3Na2As2", "space_group": "P3m1", "property": "effective masses", "method": {"name": "r²SCAN+rVV10 without spin–orbit coupling or phonons, as the bare bands' conductivity masses, averaged over each edge's carriers at 300 K", "program": "The DFT code and BoltzTraP2 26.3.1", "known_error": "We have no test on bands as narrow as its holes', whose masses depend strongly on the functional, and whose real carriers often hop as small polarons, while in our tests the electrons' masses of 12 semiconductors were 8% off HSE06's."}, "notes": ["A carrier's mass is the harmonic mean over directions.", "The distance to the next band is the least at one k-point, among the states within 0.1 eV of the edge.", "Spin–orbit coupling splits a degenerate valence top, and can make the holes' density-of-states mass lighter."], "caution": "The crystal's structure or ground state is in some doubt; see the notes after the results.", "structure": {"cell": {"a": 5.319, "c": 11.016}, "sites": [["Cs", "1a", 0, 0, 0], ["K", "1a", 0, 0, 0.3311], ["K", "1b", "1/3", "2/3", 0.494], ["K", "1b", "1/3", "2/3", 0.809], ["Na", "1c", "2/3", "1/3", 0.1857], ["Na", "1c", "2/3", "1/3", 0.648], ["As", "1a", 0, 0, 0.6522], ["As", "1b", "1/3", "2/3", 0.181]], "relaxed_in": "r²SCAN+rVV10", "starting_structure": "a calculated one from the Open Quantum Materials Database"}, "values": {"electron_mass_mₑ": 0.17, "electron_masses_by_direction_mₑ": {"in the ab plane": 0.16, "along c": 0.2}, "electron_density_of_states_mass_mₑ": 0.16, "effective_density_of_conduction_states_at_300_K_per_cm3": 1.7e+18, "conduction_bottom_at": "Γ", "distance_to_the_next_conduction_band_eV": 1.97, "hole_mass_mₑ": 3.6, "hole_masses_by_direction_mₑ": {"in the ab plane": 3.4, "along c": 4.0}, "hole_density_of_states_mass_mₑ": 5.8, "effective_density_of_valence_states_at_300_K_per_cm3": 3.5e+20, "valence_top_at": "Γ", "distance_to_the_next_valence_band_eV": 0.0}, "ground_state": {"method": "r²SCAN+rVV10", "program": "dft", "energy_above_hull_meV_per_atom": 12, "magnetic_order": "none"}, "notes_on_the_results": {"notes": ["Two bands meet at the valence top, to within 5 meV.", "The remaining notes are on the crystal's structure and ground state.", "At its size, the gap in r²SCAN+rVV10 is typically 20 to 40% too narrow, by our tests, and can be under half the real one."]}, "run_times": {"this_property": ["r²SCAN+rVV10 single point with band energies, 2 runs (8 atoms, 108 k-points): 26 s (bands at 31 k-points) and 28 s (bands at 50 k-points) on 4 vCPUs (Intel Xeon).", "r²SCAN+rVV10 single point with band energies, 4 runs (8 atoms, 108 k-points): from 7 s (bands at 138 k-points) to 27 s (bands at 320 k-points) on 16 vCPUs, summing to 66 s.", "BoltzTraP2, band interpolation and Boltzmann transport (8 atoms, 6 bands, 384 irreducible k-points): 15 s on 4 vCPUs (AMD EPYC).", "Together these used 22 vCPU-minutes."]}}